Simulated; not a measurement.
{"series": "A molecule breaks one of a surface atom's bonds (the etchant: HCl; the proton's relay: none; the surface: α-cristobalite SiO₂(101) with 4.9 single silanols per nm²; the site: 1; the bond: to *O (a back bond); the atom's end groups: F₂; the atom's bonds to the solid: 2; the earlier steps: 1 × HF)", "what_changes": "the reacting element", "about": "These values are gathered from the members' own records, and the series may have further members that aren't given here. A pair of members is compared in the methods that have both. The methods disagree on it if two put it in opposite orders, each by more than any stated margin, and it's otherwise too close to tell if one is within that margin. Signs are counted likewise. A percentage is null where the mean size is within the margin. Agreement between methods doesn't show that they're right.", "quantities": [{"quantity": "the barrier from the lowest earlier minimum on the surface to the saddle, in eV", "methods_and_checks": [{"for": ["Ge", "Ti"], "about": "Plane-wave PAW DFT on slabs in VASP 6.6.1, with no zero-point terms. A learned potential proposed the structures, r²SCAN+rVV10 converged them, and any other method is a single point on those. Where 17 saddles from the same search were set against experiments, mostly for small molecules on silicon and metals, r²SCAN+rVV10's energy from the gas was off by 0.38 eV on average (70% of their mean size), and too low in 16. Against seven measured activation energies of eliminations from silanes, halodisilanes and germanes in the gas, r²SCAN+rVV10 with zero-point terms was off by 0.18 eV on average (8%), and missed our mark on the changes between like reactions (0.28 eV off, or about 100% of their mean size). On those molecules ωB97M-V (7%) and CCSD(T) (5%) met our marks. The highest step of one atom's removal didn't predict the measured activation energies of eight whole etches of Si and SiO₂, and missed our mark. Three of those, all by halogens or their atoms, had a stage for which no path to a stable product was found, and the other five were off by 0.8 eV on average (about 80%). These checks, and any counts of repeated searches, are from calculations in our DFT code, another code. The quickest 26 of 28 steps that were searched afresh in both codes had the same sort of outcome, though in one a search found only a part of the path. Their r²SCAN+rVV10 barriers and other energies differed by a mean 0.018 eV (under 2%), and by at most 0.05 eV but for two reaction energies (0.13 and 0.28 eV), whose searches probably found different products. The other 2 weren't compared. RPBE has no dispersion term, so can put a state that dispersion binds, as it does a large adsorbed molecule, far too high. The methods' agreement is therefore also counted without it. A value “on a cluster” is a hybrid's on the slab, corrected to the named method on a cluster that is cut from it, and so isn't independent of that hybrid's."}, {"for": ["Hf", "Sn", "Zr"], "about": "Plane-wave PAW DFT on slabs in VASP 6.6.1, with no zero-point terms. A learned potential proposed the structures, r²SCAN+rVV10 converged them, and any other method is a single point on those. Where 17 saddles from the same search were set against experiments, mostly for small molecules on silicon and metals, r²SCAN+rVV10's energy from the gas was off by 0.38 eV on average (70% of their mean size), and too low in 16. Against seven measured activation energies of eliminations from silanes, halodisilanes and germanes in the gas, r²SCAN+rVV10 with zero-point terms was off by 0.18 eV on average (8%), and missed our mark on the changes between like reactions (0.28 eV off, or about 100% of their mean size). On those molecules ωB97M-V (7%) and CCSD(T) (5%) met our marks. The highest step of one atom's removal didn't predict the measured activation energies of eight whole etches of Si and SiO₂, and missed our mark. Three of those, all by halogens or their atoms, had a stage for which no path to a stable product was found, and the other five were off by 0.8 eV on average (about 80%). These checks, and any counts of repeated searches, are from calculations in our DFT code, another code. The quickest 26 of 28 steps that were searched afresh in both codes had the same sort of outcome, though in one a search found only a part of the path. Their r²SCAN+rVV10 barriers and other energies differed by a mean 0.018 eV (under 2%), and by at most 0.05 eV but for two reaction energies (0.13 and 0.28 eV), whose searches probably found different products. The other 2 weren't compared. RPBE has no dispersion term, so can put a state that dispersion binds, as it does a large adsorbed molecule, far too high. The methods' agreement is therefore also counted without it."}], "members": [{"member": "Ge", "r²SCAN+rVV10": 0.9, "CCSD(T) on a cluster": 1.28, "HSE06-D3(BJ)": 1.09, "rev-vdW-DF2": 0.93, "RPBE": 1.31, "ωB97M-V on a cluster": 1.15}, {"member": "Hf", "note": "The bond may stay as a dative one, so this is an addition across it.", "r²SCAN+rVV10": 0.18, "HSE06-D3(BJ)": 0.2, "rev-vdW-DF2": 0.19, "RPBE": 0.22}, {"member": "Sn", "note": "Its path reached no stable product."}, {"member": "Ti", "note": "It counts from an adsorbed form off the path, in which the gas lies 5.2 Å from the nearest of the surface's reacting atoms, and 0.17 eV of it in r²SCAN+rVV10 is only the rise from there to the path's start.", "r²SCAN+rVV10": 0.58, "HSE06-D3(BJ)": 0.7, "rev-vdW-DF2": 0.69, "RPBE": 0.87, "ωB97M-V on a cluster": 0.7}, {"member": "Zr", "note": "The bond may stay as a dative one, so this is an addition across it.", "r²SCAN+rVV10": 0.19, "HSE06-D3(BJ)": 0.2, "rev-vdW-DF2": 0.2, "RPBE": 0.22}], "agreement": {"margin": 0.03, "all methods but CCSD(T) on a cluster and RPBE and ωB97M-V on a cluster": {"on_each_member's_sign": {"agree": 4, "disagree": 0}, "on_each_pair's_order": {"agree": 5, "disagree": 0, "too_close_to_tell": 1}}, "all methods": {"on_each_member's_sign": {"agree": 4, "disagree": 0}, "on_each_pair's_order": {"agree": 5, "disagree": 0, "too_close_to_tell": 1}}, "HSE06-D3(BJ) against r²SCAN+rVV10": {"on_each_member's_sign": {"agree": 4, "disagree": 0}, "on_each_pair's_order": {"agree": 5, "disagree": 0, "too_close_to_tell": 1}, "mean_difference": 0.085, "mean_absolute_difference_as_percent_of_the_mean_size": 18.4, "mean_absolute_difference_in_changes_between_members_as_percent_of_their_mean_size": 25.1}, "rev-vdW-DF2 against r²SCAN+rVV10": {"on_each_member's_sign": {"agree": 4, "disagree": 0}, "on_each_pair's_order": {"agree": 5, "disagree": 0, "too_close_to_tell": 1}, "mean_difference": 0.04, "mean_absolute_difference_as_percent_of_the_mean_size": 8.6, "mean_absolute_difference_in_changes_between_members_as_percent_of_their_mean_size": 12.5}, "RPBE against r²SCAN+rVV10": {"on_each_member's_sign": {"agree": 4, "disagree": 0}, "on_each_pair's_order": {"agree": 5, "disagree": 0, "too_close_to_tell": 1}, "mean_difference": 0.193, "mean_absolute_difference_as_percent_of_the_mean_size": 41.6, "mean_absolute_difference_in_changes_between_members_as_percent_of_their_mean_size": 54.5}, "ωB97M-V on a cluster against r²SCAN+rVV10": {"on_each_member's_sign": {"agree": 2, "disagree": 0}, "on_each_pair's_order": {"agree": 1, "disagree": 0}, "mean_difference": 0.185, "mean_absolute_difference_as_percent_of_the_mean_size": 25.0, "mean_absolute_difference_in_changes_between_members_as_percent_of_their_mean_size": 40.6}}}, {"quantity": "the largest rise on the whole way from the reactants to the products, any desorption included, in eV", "methods_and_checks": [{"for": ["Ge", "Ti"], "about": "Plane-wave PAW DFT on slabs in VASP 6.6.1, with no zero-point terms. A learned potential proposed the structures, r²SCAN+rVV10 converged them, and any other method is a single point on those. Where 17 saddles from the same search were set against experiments, mostly for small molecules on silicon and metals, r²SCAN+rVV10's energy from the gas was off by 0.38 eV on average (70% of their mean size), and too low in 16. Against seven measured activation energies of eliminations from silanes, halodisilanes and germanes in the gas, r²SCAN+rVV10 with zero-point terms was off by 0.18 eV on average (8%), and missed our mark on the changes between like reactions (0.28 eV off, or about 100% of their mean size). On those molecules ωB97M-V (7%) and CCSD(T) (5%) met our marks. The highest step of one atom's removal didn't predict the measured activation energies of eight whole etches of Si and SiO₂, and missed our mark. Three of those, all by halogens or their atoms, had a stage for which no path to a stable product was found, and the other five were off by 0.8 eV on average (about 80%). These checks, and any counts of repeated searches, are from calculations in our DFT code, another code. The quickest 26 of 28 steps that were searched afresh in both codes had the same sort of outcome, though in one a search found only a part of the path. Their r²SCAN+rVV10 barriers and other energies differed by a mean 0.018 eV (under 2%), and by at most 0.05 eV but for two reaction energies (0.13 and 0.28 eV), whose searches probably found different products. The other 2 weren't compared. RPBE has no dispersion term, so can put a state that dispersion binds, as it does a large adsorbed molecule, far too high. The methods' agreement is therefore also counted without it. A value “on a cluster” is a hybrid's on the slab, corrected to the named method on a cluster that is cut from it, and so isn't independent of that hybrid's."}, {"for": ["Hf", "Sn", "Zr"], "about": "Plane-wave PAW DFT on slabs in VASP 6.6.1, with no zero-point terms. A learned potential proposed the structures, r²SCAN+rVV10 converged them, and any other method is a single point on those. Where 17 saddles from the same search were set against experiments, mostly for small molecules on silicon and metals, r²SCAN+rVV10's energy from the gas was off by 0.38 eV on average (70% of their mean size), and too low in 16. Against seven measured activation energies of eliminations from silanes, halodisilanes and germanes in the gas, r²SCAN+rVV10 with zero-point terms was off by 0.18 eV on average (8%), and missed our mark on the changes between like reactions (0.28 eV off, or about 100% of their mean size). On those molecules ωB97M-V (7%) and CCSD(T) (5%) met our marks. The highest step of one atom's removal didn't predict the measured activation energies of eight whole etches of Si and SiO₂, and missed our mark. Three of those, all by halogens or their atoms, had a stage for which no path to a stable product was found, and the other five were off by 0.8 eV on average (about 80%). These checks, and any counts of repeated searches, are from calculations in our DFT code, another code. The quickest 26 of 28 steps that were searched afresh in both codes had the same sort of outcome, though in one a search found only a part of the path. Their r²SCAN+rVV10 barriers and other energies differed by a mean 0.018 eV (under 2%), and by at most 0.05 eV but for two reaction energies (0.13 and 0.28 eV), whose searches probably found different products. The other 2 weren't compared. RPBE has no dispersion term, so can put a state that dispersion binds, as it does a large adsorbed molecule, far too high. The methods' agreement is therefore also counted without it."}], "members": [{"member": "Ge", "r²SCAN+rVV10": 0.9, "CCSD(T) on a cluster": 1.28, "HSE06-D3(BJ)": 1.09, "rev-vdW-DF2": 0.93, "RPBE": 1.31, "ωB97M-V on a cluster": 1.15}, {"member": "Hf", "note": "The bond may stay as a dative one, so this is an addition across it.", "r²SCAN+rVV10": 0.18, "HSE06-D3(BJ)": 0.2, "rev-vdW-DF2": 0.19, "RPBE": 0.26}, {"member": "Sn", "note": "Its path reached no stable product."}, {"member": "Ti", "note": "It counts from an adsorbed form off the path, in which the gas lies 5.2 Å from the nearest of the surface's reacting atoms, and 0.17 eV of it in r²SCAN+rVV10 is only the rise from there to the path's start.", "r²SCAN+rVV10": 0.58, "HSE06-D3(BJ)": 0.7, "rev-vdW-DF2": 0.69, "RPBE": 0.87, "ωB97M-V on a cluster": 0.7}, {"member": "Zr", "note": "The bond may stay as a dative one, so this is an addition across it.", "r²SCAN+rVV10": 0.19, "HSE06-D3(BJ)": 0.2, "rev-vdW-DF2": 0.2, "RPBE": 0.27}], "agreement": {"margin": 0.03, "all methods but CCSD(T) on a cluster and RPBE and ωB97M-V on a cluster": {"on_each_member's_sign": {"agree": 4, "disagree": 0}, "on_each_pair's_order": {"agree": 5, "disagree": 0, "too_close_to_tell": 1}}, "all methods": {"on_each_member's_sign": {"agree": 4, "disagree": 0}, "on_each_pair's_order": {"agree": 5, "disagree": 0, "too_close_to_tell": 1}}, "HSE06-D3(BJ) against r²SCAN+rVV10": {"on_each_member's_sign": {"agree": 4, "disagree": 0}, "on_each_pair's_order": {"agree": 5, "disagree": 0, "too_close_to_tell": 1}, "mean_difference": 0.085, "mean_absolute_difference_as_percent_of_the_mean_size": 18.4, "mean_absolute_difference_in_changes_between_members_as_percent_of_their_mean_size": 25.1}, "rev-vdW-DF2 against r²SCAN+rVV10": {"on_each_member's_sign": {"agree": 4, "disagree": 0}, "on_each_pair's_order": {"agree": 5, "disagree": 0, "too_close_to_tell": 1}, "mean_difference": 0.04, "mean_absolute_difference_as_percent_of_the_mean_size": 8.6, "mean_absolute_difference_in_changes_between_members_as_percent_of_their_mean_size": 12.5}, "RPBE against r²SCAN+rVV10": {"on_each_member's_sign": {"agree": 4, "disagree": 0}, "on_each_pair's_order": {"agree": 5, "disagree": 0, "too_close_to_tell": 1}, "mean_difference": 0.215, "mean_absolute_difference_as_percent_of_the_mean_size": 46.5, "mean_absolute_difference_in_changes_between_members_as_percent_of_their_mean_size": 47.1}, "ωB97M-V on a cluster against r²SCAN+rVV10": {"on_each_member's_sign": {"agree": 2, "disagree": 0}, "on_each_pair's_order": {"agree": 1, "disagree": 0}, "mean_difference": 0.185, "mean_absolute_difference_as_percent_of_the_mean_size": 25.0, "mean_absolute_difference_in_changes_between_members_as_percent_of_their_mean_size": 40.6}}}, {"quantity": "the saddle's energy from the gas, in eV", "methods_and_checks": [{"for": ["Ge", "Ti"], "about": "Plane-wave PAW DFT on slabs in VASP 6.6.1, with no zero-point terms. A learned potential proposed the structures, r²SCAN+rVV10 converged them, and any other method is a single point on those. Where 17 saddles from the same search were set against experiments, mostly for small molecules on silicon and metals, r²SCAN+rVV10's energy from the gas was off by 0.38 eV on average (70% of their mean size), and too low in 16. Against seven measured activation energies of eliminations from silanes, halodisilanes and germanes in the gas, r²SCAN+rVV10 with zero-point terms was off by 0.18 eV on average (8%), and missed our mark on the changes between like reactions (0.28 eV off, or about 100% of their mean size). On those molecules ωB97M-V (7%) and CCSD(T) (5%) met our marks. The highest step of one atom's removal didn't predict the measured activation energies of eight whole etches of Si and SiO₂, and missed our mark. Three of those, all by halogens or their atoms, had a stage for which no path to a stable product was found, and the other five were off by 0.8 eV on average (about 80%). These checks, and any counts of repeated searches, are from calculations in our DFT code, another code. The quickest 26 of 28 steps that were searched afresh in both codes had the same sort of outcome, though in one a search found only a part of the path. Their r²SCAN+rVV10 barriers and other energies differed by a mean 0.018 eV (under 2%), and by at most 0.05 eV but for two reaction energies (0.13 and 0.28 eV), whose searches probably found different products. The other 2 weren't compared. RPBE has no dispersion term, so can put a state that dispersion binds, as it does a large adsorbed molecule, far too high. The methods' agreement is therefore also counted without it. A value “on a cluster” is a hybrid's on the slab, corrected to the named method on a cluster that is cut from it, and so isn't independent of that hybrid's."}, {"for": ["Hf", "Sn", "Zr"], "about": "Plane-wave PAW DFT on slabs in VASP 6.6.1, with no zero-point terms. A learned potential proposed the structures, r²SCAN+rVV10 converged them, and any other method is a single point on those. Where 17 saddles from the same search were set against experiments, mostly for small molecules on silicon and metals, r²SCAN+rVV10's energy from the gas was off by 0.38 eV on average (70% of their mean size), and too low in 16. Against seven measured activation energies of eliminations from silanes, halodisilanes and germanes in the gas, r²SCAN+rVV10 with zero-point terms was off by 0.18 eV on average (8%), and missed our mark on the changes between like reactions (0.28 eV off, or about 100% of their mean size). On those molecules ωB97M-V (7%) and CCSD(T) (5%) met our marks. The highest step of one atom's removal didn't predict the measured activation energies of eight whole etches of Si and SiO₂, and missed our mark. Three of those, all by halogens or their atoms, had a stage for which no path to a stable product was found, and the other five were off by 0.8 eV on average (about 80%). These checks, and any counts of repeated searches, are from calculations in our DFT code, another code. The quickest 26 of 28 steps that were searched afresh in both codes had the same sort of outcome, though in one a search found only a part of the path. Their r²SCAN+rVV10 barriers and other energies differed by a mean 0.018 eV (under 2%), and by at most 0.05 eV but for two reaction energies (0.13 and 0.28 eV), whose searches probably found different products. The other 2 weren't compared. RPBE has no dispersion term, so can put a state that dispersion binds, as it does a large adsorbed molecule, far too high. The methods' agreement is therefore also counted without it."}], "members": [{"member": "Ge", "r²SCAN+rVV10": 0.46, "CCSD(T) on a cluster": 0.92, "HSE06-D3(BJ)": 0.68, "rev-vdW-DF2": 0.54, "RPBE": 1.22, "ωB97M-V on a cluster": 0.77}, {"member": "Hf", "note": "The bond may stay as a dative one, so this is an addition across it.", "r²SCAN+rVV10": -0.27, "HSE06-D3(BJ)": -0.17, "rev-vdW-DF2": -0.19, "RPBE": 0.26}, {"member": "Sn", "note": "Its path reached no stable product."}, {"member": "Ti", "r²SCAN+rVV10": 0.14, "HSE06-D3(BJ)": 0.25, "rev-vdW-DF2": 0.28, "RPBE": 0.77, "ωB97M-V on a cluster": 0.28}, {"member": "Zr", "note": "The bond may stay as a dative one, so this is an addition across it.", "r²SCAN+rVV10": -0.27, "HSE06-D3(BJ)": -0.18, "rev-vdW-DF2": -0.19, "RPBE": 0.27}], "agreement": {"margin": 0.03, "all methods but CCSD(T) on a cluster and RPBE and ωB97M-V on a cluster": {"on_each_member's_sign": {"agree": 4, "disagree": 0}, "on_each_pair's_order": {"agree": 5, "disagree": 0, "too_close_to_tell": 1}}, "all methods": {"on_each_member's_sign": {"agree": 2, "disagree": 2}, "on_each_pair's_order": {"agree": 5, "disagree": 0, "too_close_to_tell": 1}}, "HSE06-D3(BJ) against r²SCAN+rVV10": {"on_each_member's_sign": {"agree": 4, "disagree": 0}, "on_each_pair's_order": {"agree": 5, "disagree": 0, "too_close_to_tell": 1}, "mean_difference": 0.13, "mean_absolute_difference_as_percent_of_the_mean_size": 45.6, "mean_absolute_difference_in_changes_between_members_as_percent_of_their_mean_size": 15.4}, "rev-vdW-DF2 against r²SCAN+rVV10": {"on_each_member's_sign": {"agree": 4, "disagree": 0}, "on_each_pair's_order": {"agree": 5, "disagree": 0, "too_close_to_tell": 1}, "mean_difference": 0.095, "mean_absolute_difference_as_percent_of_the_mean_size": 33.3, "mean_absolute_difference_in_changes_between_members_as_percent_of_their_mean_size": 6.9}, "RPBE against r²SCAN+rVV10": {"on_each_member's_sign": {"agree": 2, "disagree": 2}, "on_each_pair's_order": {"agree": 5, "disagree": 0, "too_close_to_tell": 1}, "mean_difference": 0.615, "mean_absolute_difference_as_percent_of_the_mean_size": 215.8, "mean_absolute_difference_in_changes_between_members_as_percent_of_their_mean_size": 30.0}, "ωB97M-V on a cluster against r²SCAN+rVV10": {"on_each_member's_sign": {"agree": 2, "disagree": 0}, "on_each_pair's_order": {"agree": 1, "disagree": 0}, "mean_difference": 0.225, "mean_absolute_difference_as_percent_of_the_mean_size": 75.0, "mean_absolute_difference_in_changes_between_members_as_percent_of_their_mean_size": 53.1}}}, {"quantity": "the adsorption energy, in eV", "methods_and_checks": [{"for": ["Ge", "Ti"], "about": "Plane-wave PAW DFT on slabs in VASP 6.6.1, with no zero-point terms. A learned potential proposed the structures, r²SCAN+rVV10 converged them, and any other method is a single point on those. Where 17 saddles from the same search were set against experiments, mostly for small molecules on silicon and metals, r²SCAN+rVV10's energy from the gas was off by 0.38 eV on average (70% of their mean size), and too low in 16. Against seven measured activation energies of eliminations from silanes, halodisilanes and germanes in the gas, r²SCAN+rVV10 with zero-point terms was off by 0.18 eV on average (8%), and missed our mark on the changes between like reactions (0.28 eV off, or about 100% of their mean size). On those molecules ωB97M-V (7%) and CCSD(T) (5%) met our marks. The highest step of one atom's removal didn't predict the measured activation energies of eight whole etches of Si and SiO₂, and missed our mark. Three of those, all by halogens or their atoms, had a stage for which no path to a stable product was found, and the other five were off by 0.8 eV on average (about 80%). These checks, and any counts of repeated searches, are from calculations in our DFT code, another code. The quickest 26 of 28 steps that were searched afresh in both codes had the same sort of outcome, though in one a search found only a part of the path. Their r²SCAN+rVV10 barriers and other energies differed by a mean 0.018 eV (under 2%), and by at most 0.05 eV but for two reaction energies (0.13 and 0.28 eV), whose searches probably found different products. The other 2 weren't compared. RPBE has no dispersion term, so can put a state that dispersion binds, as it does a large adsorbed molecule, far too high. The methods' agreement is therefore also counted without it. A value “on a cluster” is a hybrid's on the slab, corrected to the named method on a cluster that is cut from it, and so isn't independent of that hybrid's."}, {"for": ["Hf", "Sn", "Zr"], "about": "Plane-wave PAW DFT on slabs in VASP 6.6.1, with no zero-point terms. A learned potential proposed the structures, r²SCAN+rVV10 converged them, and any other method is a single point on those. Where 17 saddles from the same search were set against experiments, mostly for small molecules on silicon and metals, r²SCAN+rVV10's energy from the gas was off by 0.38 eV on average (70% of their mean size), and too low in 16. Against seven measured activation energies of eliminations from silanes, halodisilanes and germanes in the gas, r²SCAN+rVV10 with zero-point terms was off by 0.18 eV on average (8%), and missed our mark on the changes between like reactions (0.28 eV off, or about 100% of their mean size). On those molecules ωB97M-V (7%) and CCSD(T) (5%) met our marks. The highest step of one atom's removal didn't predict the measured activation energies of eight whole etches of Si and SiO₂, and missed our mark. Three of those, all by halogens or their atoms, had a stage for which no path to a stable product was found, and the other five were off by 0.8 eV on average (about 80%). These checks, and any counts of repeated searches, are from calculations in our DFT code, another code. The quickest 26 of 28 steps that were searched afresh in both codes had the same sort of outcome, though in one a search found only a part of the path. Their r²SCAN+rVV10 barriers and other energies differed by a mean 0.018 eV (under 2%), and by at most 0.05 eV but for two reaction energies (0.13 and 0.28 eV), whose searches probably found different products. The other 2 weren't compared. RPBE has no dispersion term, so can put a state that dispersion binds, as it does a large adsorbed molecule, far too high. The methods' agreement is therefore also counted without it."}], "members": [{"member": "Ge", "r²SCAN+rVV10": -0.44, "CCSD(T) on a cluster": -0.36, "HSE06-D3(BJ)": -0.41, "rev-vdW-DF2": -0.39, "RPBE": -0.08, "ωB97M-V on a cluster": -0.38}, {"member": "Hf", "note": "The bond may stay as a dative one, so this is an addition across it.", "r²SCAN+rVV10": -0.46, "HSE06-D3(BJ)": -0.38, "rev-vdW-DF2": -0.38, "RPBE": 0.05}, {"member": "Sn", "r²SCAN+rVV10": -0.64, "HSE06-D3(BJ)": -0.52, "rev-vdW-DF2": -0.55, "RPBE": -0.08}, {"member": "Ti", "r²SCAN+rVV10": -0.44, "HSE06-D3(BJ)": -0.45, "rev-vdW-DF2": -0.41, "RPBE": -0.1, "ωB97M-V on a cluster": -0.42}, {"member": "Zr", "note": "The bond may stay as a dative one, so this is an addition across it.", "r²SCAN+rVV10": -0.46, "HSE06-D3(BJ)": -0.38, "rev-vdW-DF2": -0.39, "RPBE": 0.05}], "agreement": {"margin": 0.03, "all methods but CCSD(T) on a cluster and RPBE and ωB97M-V on a cluster": {"on_each_member's_sign": {"agree": 5, "disagree": 0}, "on_each_pair's_order": {"agree": 4, "disagree": 0, "too_close_to_tell": 6}}, "all methods": {"on_each_member's_sign": {"agree": 3, "disagree": 2}, "on_each_pair's_order": {"agree": 2, "disagree": 0, "too_close_to_tell": 8}}, "HSE06-D3(BJ) against r²SCAN+rVV10": {"on_each_member's_sign": {"agree": 5, "disagree": 0}, "on_each_pair's_order": {"agree": 4, "disagree": 0, "too_close_to_tell": 6}, "mean_difference": 0.06, "mean_absolute_difference_as_percent_of_the_mean_size": 13.1, "mean_absolute_difference_in_changes_between_members_as_percent_of_their_mean_size": 73.8}, "rev-vdW-DF2 against r²SCAN+rVV10": {"on_each_member's_sign": {"agree": 5, "disagree": 0}, "on_each_pair's_order": {"agree": 4, "disagree": 0, "too_close_to_tell": 6}, "mean_difference": 0.064, "mean_absolute_difference_as_percent_of_the_mean_size": 13.1, "mean_absolute_difference_in_changes_between_members_as_percent_of_their_mean_size": 35.7}, "RPBE against r²SCAN+rVV10": {"on_each_member's_sign": {"agree": 3, "disagree": 2}, "on_each_pair's_order": {"agree": 2, "disagree": 0, "too_close_to_tell": 8}, "mean_difference": 0.456, "mean_absolute_difference_as_percent_of_the_mean_size": 93.4, "mean_absolute_difference_in_changes_between_members_as_percent_of_their_mean_size": 140.5}, "ωB97M-V on a cluster against r²SCAN+rVV10": {"on_each_member's_sign": {"agree": 2, "disagree": 0}, "on_each_pair's_order": {"agree": 0, "disagree": 0, "too_close_to_tell": 1}, "mean_difference": 0.04, "mean_absolute_difference_as_percent_of_the_mean_size": 9.1, "mean_absolute_difference_in_changes_between_members_as_percent_of_their_mean_size": null}}}, {"quantity": "the reaction energy, in eV", "methods_and_checks": [{"for": ["Ge", "Ti"], "about": "Plane-wave PAW DFT on slabs in VASP 6.6.1, with no zero-point terms. A learned potential proposed the structures, r²SCAN+rVV10 converged them, and any other method is a single point on those. Where 17 saddles from the same search were set against experiments, mostly for small molecules on silicon and metals, r²SCAN+rVV10's energy from the gas was off by 0.38 eV on average (70% of their mean size), and too low in 16. Against seven measured activation energies of eliminations from silanes, halodisilanes and germanes in the gas, r²SCAN+rVV10 with zero-point terms was off by 0.18 eV on average (8%), and missed our mark on the changes between like reactions (0.28 eV off, or about 100% of their mean size). On those molecules ωB97M-V (7%) and CCSD(T) (5%) met our marks. The highest step of one atom's removal didn't predict the measured activation energies of eight whole etches of Si and SiO₂, and missed our mark. Three of those, all by halogens or their atoms, had a stage for which no path to a stable product was found, and the other five were off by 0.8 eV on average (about 80%). These checks, and any counts of repeated searches, are from calculations in our DFT code, another code. The quickest 26 of 28 steps that were searched afresh in both codes had the same sort of outcome, though in one a search found only a part of the path. Their r²SCAN+rVV10 barriers and other energies differed by a mean 0.018 eV (under 2%), and by at most 0.05 eV but for two reaction energies (0.13 and 0.28 eV), whose searches probably found different products. The other 2 weren't compared. RPBE has no dispersion term, so can put a state that dispersion binds, as it does a large adsorbed molecule, far too high. The methods' agreement is therefore also counted without it. A value “on a cluster” is a hybrid's on the slab, corrected to the named method on a cluster that is cut from it, and so isn't independent of that hybrid's."}, {"for": ["Hf", "Sn", "Zr"], "about": "Plane-wave PAW DFT on slabs in VASP 6.6.1, with no zero-point terms. A learned potential proposed the structures, r²SCAN+rVV10 converged them, and any other method is a single point on those. Where 17 saddles from the same search were set against experiments, mostly for small molecules on silicon and metals, r²SCAN+rVV10's energy from the gas was off by 0.38 eV on average (70% of their mean size), and too low in 16. Against seven measured activation energies of eliminations from silanes, halodisilanes and germanes in the gas, r²SCAN+rVV10 with zero-point terms was off by 0.18 eV on average (8%), and missed our mark on the changes between like reactions (0.28 eV off, or about 100% of their mean size). On those molecules ωB97M-V (7%) and CCSD(T) (5%) met our marks. The highest step of one atom's removal didn't predict the measured activation energies of eight whole etches of Si and SiO₂, and missed our mark. Three of those, all by halogens or their atoms, had a stage for which no path to a stable product was found, and the other five were off by 0.8 eV on average (about 80%). These checks, and any counts of repeated searches, are from calculations in our DFT code, another code. The quickest 26 of 28 steps that were searched afresh in both codes had the same sort of outcome, though in one a search found only a part of the path. Their r²SCAN+rVV10 barriers and other energies differed by a mean 0.018 eV (under 2%), and by at most 0.05 eV but for two reaction energies (0.13 and 0.28 eV), whose searches probably found different products. The other 2 weren't compared. RPBE has no dispersion term, so can put a state that dispersion binds, as it does a large adsorbed molecule, far too high. The methods' agreement is therefore also counted without it."}], "members": [{"member": "Ge", "r²SCAN+rVV10": -0.48, "CCSD(T) on a cluster": -0.34, "HSE06-D3(BJ)": -0.46, "rev-vdW-DF2": -0.49, "RPBE": -0.39, "ωB97M-V on a cluster": -0.37}, {"member": "Hf", "note": "The bond may stay as a dative one, so this is an addition across it. It's to the lowest product found, which is at another bond or site than the path. The path's own is -0.61 eV in r²SCAN+rVV10.", "r²SCAN+rVV10": -0.74, "HSE06-D3(BJ)": -0.65, "rev-vdW-DF2": -0.59, "RPBE": -0.16}, {"member": "Sn", "note": "Its path reached no stable product."}, {"member": "Ti", "note": "It's to the lowest product found. The path's own is -0.10 eV in r²SCAN+rVV10. The lowest product also has Ti81–O98 and Ti81–O105 formed, and O57–Ti81 parted, which its energy includes.", "r²SCAN+rVV10": -0.37, "HSE06-D3(BJ)": -0.24, "rev-vdW-DF2": -0.28, "RPBE": 0.13}, {"member": "Zr", "note": "The bond may stay as a dative one, so this is an addition across it. It's to the lowest product found, which is at another bond or site than the path. The path's own is -0.61 eV in r²SCAN+rVV10.", "r²SCAN+rVV10": -0.74, "HSE06-D3(BJ)": -0.65, "rev-vdW-DF2": -0.59, "RPBE": -0.16}], "agreement": {"margin": 0.03, "all methods but CCSD(T) on a cluster and RPBE and ωB97M-V on a cluster": {"on_each_member's_sign": {"agree": 4, "disagree": 0}, "on_each_pair's_order": {"agree": 5, "disagree": 0, "too_close_to_tell": 1}}, "all methods": {"on_each_member's_sign": {"agree": 3, "disagree": 1}, "on_each_pair's_order": {"agree": 3, "disagree": 2, "too_close_to_tell": 1}}, "HSE06-D3(BJ) against r²SCAN+rVV10": {"on_each_member's_sign": {"agree": 4, "disagree": 0}, "on_each_pair's_order": {"agree": 5, "disagree": 0, "too_close_to_tell": 1}, "mean_difference": 0.0825, "mean_absolute_difference_as_percent_of_the_mean_size": 14.2, "mean_absolute_difference_in_changes_between_members_as_percent_of_their_mean_size": 24.1}, "rev-vdW-DF2 against r²SCAN+rVV10": {"on_each_member's_sign": {"agree": 4, "disagree": 0}, "on_each_pair's_order": {"agree": 5, "disagree": 0, "too_close_to_tell": 1}, "mean_difference": 0.095, "mean_absolute_difference_as_percent_of_the_mean_size": 17.2, "mean_absolute_difference_in_changes_between_members_as_percent_of_their_mean_size": 39.4}, "RPBE against r²SCAN+rVV10": {"on_each_member's_sign": {"agree": 3, "disagree": 1}, "on_each_pair's_order": {"agree": 3, "disagree": 2, "too_close_to_tell": 1}, "mean_difference": 0.438, "mean_absolute_difference_as_percent_of_the_mean_size": 75.1, "mean_absolute_difference_in_changes_between_members_as_percent_of_their_mean_size": 113.1}}}]}